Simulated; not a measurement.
{"formula": "LiCa2Pt4Ge3", "space_group": "P-4m2", "property": "plasma frequency and Fermi velocity", "method": {"name": "r²SCAN", "program": "The DFT code and BoltzTraP2 26.3.1", "known_error": "In our tests on 28 metals, its plasma frequencies missed the measured ones by 13% in the median and were mostly too high, most of all in the magnets Fe and FeSn, at 1.7 and 2.6 times the measured."}, "notes": ["BoltzTraP2 interpolated the bands from 276 irreducible k-points. The sums over the Fermi surface are at 300 K, without spin–orbit coupling. The plasma frequency is Drude's, unscreened. All electrons are taken to have one mean free path λ, which isn't calculated. Correlations that make electrons heavier are left out."], "structure": {"cell": {"a": 4.152, "c": 10.604}, "sites": [["Li", "1a", 0, 0, 0], ["Ca", "2g", 0, 0.5, 0.2464], ["Pt", "1c", 0.5, 0.5, 0.5], ["Pt", "1d", 0, 0, 0.5], ["Pt", "2g", 0, 0.5, 0.8643], ["Ge", "1b", 0.5, 0.5, 0], ["Ge", "2g", 0, 0.5, 0.6351]], "relaxed_in": "r²SCAN", "starting_structure": "a calculated one from the Alexandria database"}, "values": {"plasma_frequency_eV": 4.09, "rms_fermi_velocity_1e5_m_per_s": 4.85, "resistivity_times_mean_free_path_1e-16_ohm_m2": 15.2, "lowest_plasma_frequency_eV": 3.4, "highest_plasma_frequency_eV": 4.4, "resistivity_times_mean_free_path_along_best_axis_1e-16_ohm_m2": 12.3, "resistivity_times_mean_free_path_along_worst_axis_1e-16_ohm_m2": 29.4}, "ground_state": {"method": "r²SCAN", "program": "dft", "energy_above_hull_meV_per_atom": 0, "magnetic_order": "none"}, "notes_on_the_results": {"notes": ["The plasma frequency is 4.40 eV in the ab plane and 3.40 along c, with a root mean square of 4.09. On their own k-mesh, these sums have 0.50 states per eV and atom at the Fermi level.", "The resistivity times λ is 12.3 × 10⁻¹⁶ Ω m² in the ab plane and 29.4 along c, with a harmonic mean of 15.2."]}, "run_times": {"this_property": ["r²SCAN single point with band energies (10 atoms, 256 k-points, bands at 50 k-points): 41 s on 4 vCPUs (Intel Xeon).", "r²SCAN single point with band energies, 4 runs (10 atoms, 256 k-points): from 17 s to 78 s (both of those: bands at 320 k-points) on 16 vCPUs, summing to 2.2 min.", "BoltzTraP2, band interpolation and Boltzmann transport, 3 runs (10 atoms, 7 bands): from 4 s (126 irreducible k-points) to 10 s (276 irreducible k-points) on 4 vCPUs (AMD EPYC), summing to 19 s.", "Together these used 39 vCPU-minutes."]}}